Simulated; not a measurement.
{"step": "AlH(CH3)2* → AlH(CH3)* + CH3*", "covered_by": "O*, 18 in the cell, or 16.7 a nm²", "face": "RuAl(100)", "about": "Part of a network of reactions for the thermal atomic layer deposition of RuAl on itself. The slab was cut from the crystal at rev-vdW-DF2's lattice (a = 2.993 Å), and is 8.8 Å thick, with its lowest 57% of atoms held and Al outermost. In rev-vdW-DF2 it had the lowest surface energy of 8 endings of 5 low-index faces that aren't polar, each in its smallest cell, at chemical potentials midway between those of the film's equilibria with its two neighbouring solids. In rev-vdW-DF2's tests of this slab with Cl, CO and an adatom, a finer k-mesh than the energies' moved an energy of adsorption by up to 0.02 eV (0.9%), a wider cell (where the site was the same) by 0.02 eV (0.9%), and more held layers by 0.02 eV (1.2%), where the percentages are of those energies' mean size.", "method": "Plane-wave PAW DFT in our DFT code. rev-vdW-DF2 made the structures and vibrations, from starts that learned potentials proposed, and r²SCAN+rVV10, optB88-vdW and RPBE are single points on those structures. optB88-vdW is close kin to rev-vdW-DF2, so their agreement shows little. RPBE has no dispersion, so it binds large fragments too weakly, to the slab and to each other. A star marks what is adsorbed. Energies are electronic, with no zero-point energy unless they say so. PET-MAD ran with D3 dispersion. The slab is Al48Ru36, with its lowest 48 atoms held, in a cell of 1.07 nm² by 27.5 Å, with a dipole correction. Its k-mesh is 2×2 shifted for structures and 3×3 for energies, which are extrapolated from a Gaussian smearing of 0.2 eV. Each energy had a search for lower electronic states. rev-vdW-DF2's also tested for a magnet, and the other methods have spin only where it found one. In a bond or a structure the slab's atoms are marked (s) and the layer's (l), and z is from the slab's highest atom under the layer alone. Atoms count as bonded within 1.22 times the sum of their covalent radii plus 0.1 Å, and hollows of different stacking aren't told apart. Wavenumbers are with the slab held still, so by the reduced mass the stretch of a bond to one of its atoms is too low, by up to about half where that atom is much the lighter. The layer is held still too, so the stretch of a heavy atom's bond to one of its light atoms can be several times too low. The layer's copies are spectators, and whatever the equation names is added to them. Every structure has that same count, which stay whole on the slab but are arranged anew, and its energy is taken against the layer alone, as its own search arranged it, which needn't be the lowest way. What is added can squeeze the spectators into the rest of a small cell, which can cost more than on a wide face at this coverage. Only a metal atom that is added, bare or in a complex, may bond to spectators, and not if one of its ligands is their like. Any other bond to one counts as another species, and so as another step. Whether such a layer would form, or last at a process's temperature, isn't tested here. Each reactant and product is at its lowest found, in a cell of its own with the whole layer. But AlH(CH3)2* was sought by landing the free molecule, so a lower form may lie behind a barrier. A path may pass through such a form, and the values still count from the given one.", "the_layer_alone_in_rev-vdW-DF2": {"copies_by_their_bonds": {"O to 2 Al and 2 Ru": 6, "O to 2 Al": 6, "O to 3 Al and 1 Ru": 6}, "copies_under_a_slab_atom": 6, "it_rebuilds_the_face": "It moves atoms of the slab by up to about 1.1 Å."}, "search": "The learned potential PET-MAD began 36 scans and 80 guesses with the bonds half made, tried tops in 64 further arrangements of the spectators, and refined the lowest.", "known_errors": ["Against 15 barriers of small molecules on Ru, Rh, Ir and NiAl, derived from measurements (three are those of functionals that match molecular beams, one of them RPBE), the mean absolute error was 0.41 eV (46% of the mean size) in rev-vdW-DF2, 0.50 (55%) in r²SCAN+rVV10, 0.35 (39%) in optB88-vdW and 0.16 (18%) in RPBE. On average rev-vdW-DF2 put the 7 from the gas 0.56 eV (77%) too low, the 5 splittings on the surface 0.29 eV (31%) too low and the 3 recombinations 0.28 eV (22%) too high. In rev-vdW-DF2, 29 differences between them of over 0.2 eV (0.87 on average) were 58% off, and 86% had the right sign. So rev-vdW-DF2 missed our pass mark (0.2 eV and 25%, with differences under 50% off and 85% right in sign). RPBE met it. Trends between faces are barely tested. No measured case had a halogen, a precursor or a large ligand, or was on Mo or a silicide.", "In all 26 whole reactions that were checked against tabulated enthalpies (of metal halides, carbonyls and RuO₄), all four methods put the way from the gaseous precursor to the film too far uphill, by a mean 1.6 to 1.9 eV a molecule (47% to 57% of the mean size). Their spread doesn't show this error, and how it's shared among the steps is unknown.", "That check is of clean faces. Among spectators only two values were checked, water's binding among O on Ru and CO's barrier to burning among O on Rh (with 0.44 of a layer, against the measured 0.5), and the mean absolute error was 0.18 eV (20% of the mean size) in rev-vdW-DF2, 0.33 (37%) in r²SCAN+rVV10, 0.18 (21%) in optB88-vdW and 0.27 (30%) in RPBE. These are too few for a pass.", "A lower arrangement may exist. A fragment that is no step's reactant has seldom had such a start.", "Of 161 random states and tops on covered faces, a search twice as long from another seed found one lower by over 0.1 eV for 29 (18%), by 1.12 eV at most, and only a higher one for 25. It found one for 1 of the 2 that had none.", "In 14 random cases with no spin in the narrower cells, VASP's r²SCAN+rVV10 gave the saddles' heights over their two ends within 0.008 eV of this program's on average (1.0% of their mean size), and 0.04 eV at worst."], "outcome": "Its barrier is unknown, which doesn't show that the step is slow. The search with the potential found no path from these reactants to these products. That may mean that the layer leaves it no room or reacts with it, or only that the search failed.", "reaction_energy_eV": {"clean": {"rev-vdW-DF2": 0.5, "r²SCAN+rVV10": 0.72, "optB88-vdW": 0.45, "RPBE": 0.34}}, "notes": ["AlH(CH3)* is bound differently on the clean face (Al to 4 Al and 1 Ru; H to 1 Al), so the two faces' values are of unlike states."], "doubts": ["Some of these results are doubtful; see the notes after them."], "notes_on_the_results": {"doubts": ["AlH(CH3)2*, with the layer, moves an atom of the slab by about 1.45 Å, so it doesn't simply lie on the face as that was cut.", "In rev-vdW-DF2 1 of 2 starts of AlH(CH3)2* didn't stay as they were. The lowest of those moved an atom of the surface by 1.8 Å, 3.22 eV below the given state, which may be short-lived.", "On PET-MAD 31 of 112 starts of AlH(CH3)2* broke up, so it may split where it reaches the slab, as most of those starts put it in a ready hole in the layer. Its state is only the lowest that stayed whole.", "AlH(CH3)*, with the layer, moves an atom of the slab by about 1.5 Å, so it doesn't simply lie on the face as that was cut.", "In rev-vdW-DF2 2 of 4 starts of AlH(CH3)* didn't stay as they were. The lowest of those moved an atom of the surface by 2.5 Å, 0.18 eV below the given state, which may be short-lived.", "CH3*, with the layer, moves an atom of the slab by about 1.46 Å, so it doesn't simply lie on the face as that was cut.", "In rev-vdW-DF2 2 of 3 starts of CH3* didn't stay as they were. The lowest of those moved an atom of the surface by 2.2 Å, 1.18 eV below the given state, which may be short-lived."]}, "run_times": ["a search for a fragment's layers with the learned potential PET-MAD (109 atoms): 3,048 s on 16 vCPUs (AMD EPYC).", "anneals by molecular dynamics, and relaxations with a learned potential, and not DFT (102 atoms): 70 s on one shared H100.", "relaxations with a learned potential, and not DFT (102 atoms): 1 s on one shared H100.", "rev-vdW-DF2 relaxation of a slab in our DFT code (102 atoms): 47 s on 16 vCPUs (AMD EPYC).", "rev-vdW-DF2 single point on a slab in our DFT code, with a search for lower electronic states (102 atoms): 217 s on 16 vCPUs (AMD EPYC).", "a search for a fragment's poses with the learned potential PET-MAD (94 atoms): 849 s on 16 vCPUs (AMD EPYC).", "a search for a step's saddles with the learned potential PET-MAD, 2 runs (94 to 112 atoms): 2,547 to 3,085 s each on 16 vCPUs (AMD EPYC, Intel Xeon).", "a search for a fragment's poses among spectators with the learned potential PET-MAD (112 atoms): 2,303 s on 16 vCPUs (Intel Xeon)."]}